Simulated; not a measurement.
{"material": "amorphous SiO₂/largely crystalline HfO₂ with an oxide layer of 50% Dy and 50% Li", "family": "dipole layers between amorphous silica and largely crystalline hafnia", "design": {"dopant": "Li", "codopant": "Dy", "share": 50}, "added_cations_1e14_per_cm2": {"Dy": 3.63, "Li": 3.63}, "method": "Learned potentials made this structure. NEP89 quenched the two films, and PET-MAD relaxed them, and then, with every mass set to 25 u, melted the middle of the stack at 5000 K, held it at 3200 K for 4.5 ps, cooled it to 1400 K in 9 ps and then to 100 K, and relaxed it. r²SCAN in our DFT code at 500 eV (PAW, Γ point, dipole correction) then relaxed it for up to 12 steps, towards 0.12 eV/Å. Atoms tagged 0 stayed where the potentials put them, and those tagged 2 moved as one body. The undoped stacks' and crystalline oxides' values were calculated beforehand in our DFT code, with the same PAW files. A threshold shift is the vacuum step of a blank, which is the same stack with a layer of HfO₂, less this stack's. The learned potential is poor for open 4f shells, so it melted Y in place of Dy, and only the DFT relaxation tells the two apart. There Dy is trivalent, with its 4f electrons held in the core, so their levels are left out of the gap.", "check_against_measurements": "This method missed its check: for six elements, differences between mean shifts were 0.32 V off, where 0.25 was allowed and predicting no change gives 0.44. That supports a large change's direction, and not its size. The other quantities are unchecked. Measured with Dy alone, in other stacks: about −0.25 V from a 1 nm cap, of which an unknown share reached the interface (Van Elshocht et al., Journal of Vacuum Science and Technology B 27, 209, 2009). No measured shift was compared for Li.", "limits": "There is no silicon channel, gate metal or fixed charge, and the layer was put at the interface by hand. The potentials have no explicit long-range electrostatics. PET-MAD's energies favour large dipoles more than r²SCAN's do, so it probably exaggerates differences between layers. The slab's free faces can set its gap. The melt's height is fixed by an assumed volume for each oxide, which the added thickness mostly repeats.", "note": "This is one small glass. Its step scatters from glass to glass by 0.6 to 1.2 V, depending on the layer, so only the mean of many is a prediction. A state's shares are as our DFT code divides it among the atoms, and another division would give other shares.", "caution": "Some of these results are doubtful; see the notes after them.", "zero_of_the_shifts": "The blank only adds HfO₂ to HfO₂, which should shift nothing, yet its vacuum step lies 0.26 ± 0.05 V from that of the stack with no layer, for an unknown cause. So the zero of these shifts is unsure by about that much, and those from the blank were mostly more negative than the measured ones.", "threshold_shift_of_all_cells_V": {"mean": -0.614, "standard_error": 0.071, "cells": 128, "mean_from_the_stack_with_no_layer": -0.349}, "r2SCAN": {"vacuum_step_hafnia_less_silica_eV": 0.054, "slab_gap_eV": 4.135, "highest_filled_state_shares": {"O": 0.95, "Si": 0.0, "Hf": 0.05, "Dy": 0.0, "Li": 0.0}, "lowest_empty_state_shares": {"O": 0.64, "Si": 0.33, "Hf": 0.0, "Dy": 0.01, "Li": 0.02}, "threshold_shift_V": -1.662, "largest_force_left_eV_per_angstrom": 0.067, "dopants": {"Dy": {"effective_coordination_number": 4.84, "oxygen_bond_angstrom": 2.231, "share_of_its_oxygens_on_Si": 0.47, "share_of_its_oxygens_on_Hf": 0.59}, "Li": {"effective_coordination_number": 2.8, "oxygen_bond_angstrom": 1.914, "share_of_its_oxygens_on_Si": 1.0, "share_of_its_oxygens_on_Hf": 0.3}}, "Si_O_Si_bridges": 42, "oxygens_on_one_Si": 12, "O_O_bonds": 0}, "structure_from_the_learned_potentials": {"cell_angstrom": [10.5, 10.5, 28.0], "elements": "O O O Si O Si O Si O O O Si Si O Si O Si O O Si O O O Si Si O O O Si Si O Si O Si O Si O Si O Si O O Si O Si O O O O Si O O O O O O O O O O Si O Si O Si O O O O O Si O Hf Hf O Hf O O O O O O Hf O Hf Hf O Hf O Hf O O O O O Hf Hf Hf O O Hf O Hf O O O O Hf Hf O O O Hf O O O Hf O O Hf O O O Hf O O O O O O Hf O Hf O O O Hf O O Hf O O Hf O Dy O Dy Li O Li O O O Li O Dy O Li O Dy", "tags": "1110100110100011111010010000001110010101011001001011010100111100100011102221121221221211112211121112121211212121221211222122212121112122121212211111111111111111", "positions_angstrom": [[2.491, 5.779, 9.983], [3.226, 0.912, 12.16], [4.482, 0.172, 9.769], [3.048, 6.274, 8.502], [5.703, 6.244, 10.264], [3.704, 4.766, 6.036], [3.866, 1.414, 7.547], [4.568, 0.852, 11.23], [0.794, 7.362, 15.02], [5.513, 8.206, 5.422], [8.125, 4.204, 10.01], [8.765, 9.824, 6.354], [5.03, 0.634, 8.364], [2.208, 0.648, 5.598], [9.438, 1.436, 15.179], [4.636, 2.493, 11.124], [5.673, 7.362, 9.085], [7.783, 9.023, 12.32], [5.848, 0.069, 11.849], [8.962, 6.721, 6.546], [3.772, 6.088, 12.202], [8.94, 5.704, 7.825], [10.147, 10.12, 5.51], [2.293, 6.309, 11.549], [7.987, 1.631, 8.341], [7.657, 6.452, 5.575], [0.04, 3.918, 8.982], [5.44, 9.821, 7.472], [5.764, 9.775, 5.865], [8.961, 4.293, 8.622], [1.302, 5.733, 12.716], [6.446, 9.069, 11.473], [2.015, 10.075, 10.227], [3.611, 1.467, 5.946], [2.461, 5.691, 5.433], [5.342, 6.42, 11.884], [8.666, 0.412, 7.544], [1.004, 9.212, 11.222], [1.766, 6.825, 7.68], [0.88, 10.378, 9.122], [6.324, 6.992, 7.619], [8.358, 1.567, 9.92], [3.168, 2.584, 11.951], [6.371, 1.542, 8.414], [6.106, 6.777, 6.014], [8.398, 0.463, 14.355], [8.414, 3.063, 7.692], [5.112, 5.533, 5.61], [10.297, 9.377, 9.936], [1.471, 6.856, 6.071], [6.564, 8.627, 9.826], [0.562, 1.46, 9.198], [4.819, 0.511, 5.27], [3.258, 3.368, 13.311], [8.879, 8.308, 6.95], [1.993, 3.019, 10.877], [3.632, 4.993, 7.657], [3.628, 3.132, 5.624], [1.754, 7.804, 11.328], [9.984, 2.891, 11.346], [0.524, 5.962, 14.228], [5.349, 8.066, 12.105], [1.202, 9.896, 6.016], [1.726, 8.403, 5.537], [8.361, 2.862, 10.959], [1.096, 9.805, 7.621], [4.09, 7.516, 8.7], [7.354, 10.024, 5.538], [7.465, 2.724, 12.225], [6.338, 5.684, 12.844], [0.586, 2.833, 10.104], [10.402, 6.494, 5.804], [4.159, 9.34, 22.296], [9.416, 9.335, 22.308], [5.306, 0.587, 22.73], [3.174, 9.348, 18.55], [1.731, 4.181, 19.015], [0.38, 2.335, 20.912], [0.417, 9.738, 12.566], [5.631, 5.839, 20.911], [5.302, 4.09, 22.726], [7.041, 7.574, 18.978], [4.155, 5.836, 22.296], [8.162, 2.335, 20.725], [5.789, 0.43, 17.232], [1.497, 0.587, 21.194], [6.712, 2.317, 17.174], [0.551, 7.602, 17.252], [1.362, 2.381, 17.215], [8.488, 5.765, 18.581], [0.383, 9.337, 20.913], [8.157, 5.839, 20.725], [1.803, 0.573, 19.044], [7.058, 4.053, 19.083], [4.611, 9.211, 17.036], [1.492, 7.586, 21.19], [5.71, 4.105, 17.415], [2.992, 2.455, 18.515], [9.582, 7.528, 18.826], [2.866, 0.592, 22.669], [0.481, 0.467, 17.385], [0.059, 7.581, 22.723], [3.237, 5.879, 18.656], [5.302, 7.587, 22.727], [7.119, 5.696, 17.096], [6.992, 0.501, 19.02], [8.12, 0.587, 22.687], [5.787, 7.541, 17.311], [4.156, 2.336, 22.298], [4.22, 0.783, 18.45], [2.905, 5.833, 20.707], [1.823, 9.354, 17.057], [1.493, 4.085, 21.191], [2.911, 9.348, 20.708], [1.928, 5.89, 17.132], [5.637, 9.34, 20.917], [8.286, 2.211, 18.58], [8.962, 2.9, 14.645], [2.862, 4.088, 22.664], [9.414, 2.333, 22.308], [0.377, 5.834, 20.908], [9.517, 3.891, 18.438], [8.117, 7.588, 22.682], [6.747, 4.088, 21.207], [0.059, 4.084, 22.726], [5.762, 0.596, 15.178], [2.909, 2.335, 20.708], [9.186, 1.565, 16.799], [2.863, 7.589, 22.659], [9.576, 0.531, 18.947], [8.473, 9.278, 18.596], [9.822, 5.902, 16.958], [9.411, 5.833, 22.307], [4.326, 7.577, 18.861], [8.116, 4.086, 22.681], [8.166, 9.345, 20.726], [0.628, 4.306, 17.188], [0.063, 0.584, 22.728], [1.775, 7.633, 19.014], [6.751, 0.588, 21.211], [4.551, 5.851, 16.943], [5.636, 2.337, 20.918], [6.746, 7.588, 21.208], [4.323, 4.107, 18.951], [3.501, 4.476, 15.103], [0.383, 0.724, 15.222], [6.775, 2.324, 14.232], [9.883, 3.816, 13.324], [9.815, 9.246, 17.019], [0.843, 9.445, 14.399], [6.35, 7.464, 15.279], [7.145, 9.362, 16.973], [9.468, 5.664, 13.913], [8.582, 8.885, 9.361], [5.898, 4.089, 15.203], [6.901, 9.375, 14.559], [3.9, 3.104, 16.72], [9.172, 10.236, 12.688], [1.134, 4.639, 15.075], [7.429, 5.681, 14.722]]}, "structure_after_r2SCAN": {"cell_angstrom": [10.5, 10.5, 28.0], "elements": "O O O Si O Si O Si O O O Si Si O Si O Si O O Si O O O Si Si O O O Si Si O Si O Si O Si O Si O Si O O Si O Si O O O O Si O O O O O O O O O O Si O Si O Si O O O O O Si O Hf Hf O Hf O O O O O O Hf O Hf Hf O Hf O Hf O O O O O Hf Hf Hf O O Hf O Hf O O O O Hf Hf O O O Hf O O O Hf O O Hf O O O Hf O O O O O O Hf O Hf O O O Hf O O Hf O O Hf O Dy O Dy Li O Li O O O Li O Dy O Li O Dy", "tags": "1110100110100011111010010000001110010101011001001011010100111100100011102221121221221211112211121112121211212121221211222122212121112122121212211111111111111111", "positions_angstrom": [[2.596, 5.708, 9.961], [3.414, 0.966, 12.15], [4.538, 0.083, 9.76], [3.048, 6.274, 8.502], [5.785, 6.298, 10.202], [3.704, 4.766, 6.036], [3.866, 1.414, 7.547], [4.702, 0.86, 11.163], [0.964, 7.113, 14.783], [5.513, 8.206, 5.422], [8.163, 4.228, 10.029], [8.765, 9.824, 6.354], [5.03, 0.634, 8.364], [2.208, 0.648, 5.598], [9.674, 1.115, 14.899], [4.699, 2.471, 10.855], [5.672, 7.406, 9.035], [8.066, 9.018, 11.809], [6.013, 0.098, 11.764], [8.962, 6.721, 6.546], [3.98, 6.169, 12.183], [8.94, 5.704, 7.825], [10.147, 10.12, 5.51], [2.53, 6.338, 11.472], [7.987, 1.631, 8.341], [7.657, 6.452, 5.575], [0.04, 3.918, 8.982], [5.44, 9.821, 7.472], [5.764, 9.775, 5.865], [8.961, 4.293, 8.622], [1.434, 5.747, 12.474], [6.573, 9.125, 11.286], [2.084, 10.247, 10.193], [3.611, 1.467, 5.946], [2.461, 5.691, 5.433], [5.545, 6.434, 11.825], [8.666, 0.412, 7.544], [1.266, 9.18, 11.156], [1.766, 6.825, 7.68], [0.888, 10.372, 9.109], [6.324, 6.992, 7.619], [8.347, 1.594, 9.921], [3.271, 2.602, 11.737], [6.371, 1.542, 8.414], [6.106, 6.777, 6.014], [8.605, 0.177, 14.082], [8.414, 3.063, 7.692], [5.112, 5.533, 5.61], [10.496, 9.227, 9.944], [1.471, 6.856, 6.071], [6.512, 8.684, 9.697], [0.446, 1.421, 9.137], [4.819, 0.511, 5.27], [3.362, 3.526, 12.985], [8.879, 8.308, 6.95], [2.038, 2.903, 10.698], [3.632, 4.993, 7.657], [3.628, 3.132, 5.624], [2.215, 7.892, 11.186], [10.027, 2.845, 11.322], [0.662, 5.753, 13.958], [5.694, 8.078, 12.169], [1.202, 9.896, 6.016], [1.726, 8.403, 5.537], [8.387, 2.876, 10.964], [1.096, 9.805, 7.621], [4.09, 7.516, 8.7], [7.354, 10.024, 5.538], [7.484, 2.732, 12.222], [6.578, 5.588, 12.615], [0.577, 2.787, 10.042], [10.402, 6.494, 5.804], [4.395, 8.982, 21.927], [9.652, 8.977, 21.94], [5.542, 0.229, 22.361], [3.404, 9.005, 18.193], [1.95, 3.862, 18.637], [0.615, 1.977, 20.543], [0.612, 9.529, 12.521], [5.867, 5.481, 20.542], [5.538, 3.732, 22.357], [7.288, 7.235, 18.63], [4.391, 5.479, 21.927], [8.398, 1.977, 20.356], [6.006, 0.073, 16.905], [1.733, 0.229, 20.825], [6.928, 1.978, 16.729], [0.77, 7.27, 16.932], [1.56, 2.038, 16.874], [8.726, 5.421, 18.239], [0.618, 8.979, 20.544], [8.393, 5.481, 20.356], [2.042, 0.22, 18.685], [7.288, 3.672, 18.714], [4.84, 8.868, 16.704], [1.727, 7.228, 20.821], [5.928, 3.767, 17.085], [3.207, 2.123, 18.154], [9.812, 7.19, 18.487], [3.101, 0.234, 22.3], [0.711, 0.122, 17.071], [0.295, 7.224, 22.355], [3.462, 5.539, 18.301], [5.537, 7.23, 22.358], [7.348, 5.352, 16.776], [7.219, 0.168, 18.649], [8.356, 0.23, 22.318], [6.029, 7.211, 16.995], [4.392, 1.979, 21.929], [4.436, 0.459, 18.081], [3.14, 5.476, 20.338], [2.055, 9.012, 16.7], [1.729, 3.727, 20.822], [3.146, 8.99, 20.34], [2.219, 5.495, 16.695], [5.873, 8.982, 20.548], [8.506, 1.867, 18.234], [9.223, 2.608, 14.451], [3.098, 3.73, 22.296], [9.649, 1.975, 21.939], [0.612, 5.476, 20.539], [9.734, 3.532, 18.06], [8.352, 7.23, 22.313], [6.983, 3.73, 20.838], [0.294, 3.726, 22.357], [5.939, 0.197, 14.863], [3.145, 1.977, 20.339], [9.368, 1.146, 16.503], [3.098, 7.231, 22.29], [9.817, 0.185, 18.638], [8.709, 8.945, 18.248], [10.062, 5.564, 16.636], [9.647, 5.475, 21.938], [4.559, 7.239, 18.524], [8.351, 3.728, 22.312], [8.401, 8.987, 20.357], [0.836, 3.948, 16.827], [0.299, 0.226, 22.36], [2.019, 7.251, 18.634], [6.987, 0.23, 20.842], [4.8, 5.532, 16.628], [5.872, 1.979, 20.549], [6.982, 7.23, 20.839], [4.552, 3.761, 18.613], [3.666, 4.36, 14.916], [0.627, 0.439, 14.933], [6.983, 2.002, 14.182], [10.249, 3.548, 13.257], [10.049, 8.905, 16.683], [1.109, 9.155, 14.285], [6.582, 7.136, 14.986], [7.375, 9.024, 16.618], [9.631, 5.442, 13.593], [8.836, 8.473, 10.151], [6.046, 3.823, 14.909], [7.104, 9.039, 14.24], [4.074, 2.819, 16.377], [9.412, 10.14, 12.448], [1.235, 4.359, 14.696], [7.628, 5.336, 14.446]]}, "notes_on_the_results": {"known_limit": "Where our DFT code holds a lanthanide's 4f shell in the core, it uses pslibrary's PAW files with an added f projector. That projector was set by agreement with VASP, so a repeat in VASP isn't wholly independent. "}, "run_times": ["melt and quench of 2 cells with the learned potential PET-MAD, 64 runs (160 atoms): 2,082 to 7,195 s each on 4 vCPUs (AMD EPYC, Intel Xeon).", "r²SCAN relaxation in our DFT code, 128 runs (160 atoms): 103 to 866 s each on 16 vCPUs (AMD EPYC, Intel Xeon).", "HSE06 single point in our DFT code, 4 runs (160 atoms): 633 to 886 s each on 16 vCPUs (AMD EPYC, Intel Xeon)."]}